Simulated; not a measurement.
{"formula": "SrB4O7", "space_group": "Pmn2_1", "property": "relaxed structure and ground state", "method": {"name": "revPBE+D3", "program": "dft", "in_general": "The crystal is relaxed with density functional theory in a plane-wave PAW code, using revPBE+D3, with spin. That is revPBE, a GGA functional, with the D3(BJ) correction for dispersion forces. DFT starts from a learned potential's guess (PET-MAD or PET-OMat) where that lies near the starting structure, and from the starting structure too where the guess goes far. A few collinear magnetic orders are tried wherever a moment survives, and the relaxation keeps the starting symmetry unless such an order lowers it. All this is at 0 K, for perfectly ordered crystals, without zero-point energy, spin–orbit coupling or a Hubbard U."}, "structure": {"cell": {"a": 10.751, "b": 4.445, "c": 4.256}, "sites": [["Sr", "2a", 0, 0.2106, 0], ["B", "4b", 0.1217, 0.6738, 0.4698], ["B", "4b", 0.2491, 0.8215, 0.9948], ["O", "2a", 0, 0.7749, 0.576], ["O", "4b", 0.1352, 0.7249, 0.1325], ["O", "4b", 0.1405, 0.3559, 0.5425], ["O", "4b", 0.2231, 0.8666, 0.6365]], "relaxed_in": "revPBE+D3", "starting_structure": "a measured one from the Crystallography Open Database", "before_relaxation": {"space_group": "Pmn2_1", "cell": {"a": 10.724, "b": 4.447, "c": 4.239}, "sites": [["Sr", "2a", 0, 0.212, 0], ["B", "4b", 0.122, 0.674, 0.469], ["B", "4b", 0.249, 0.821, 0.995], ["O", "2a", 0, 0.774, 0.576], ["O", "4b", 0.135, 0.726, 0.132], ["O", "4b", 0.141, 0.357, 0.541], ["O", "4b", 0.223, 0.868, 0.636]]}}, "values": {"volume_Å3_per_atom": 8.47, "density_g_per_cm3": 3.97, "formation_energy_eV_per_atom": -2.574, "band_gap_eV": 7.4, "least_direct_gap_eV": 7.74, "magnetic_order": "none"}, "measured": ["Measured at an unlisted temperature: a = 10.724 Å, b = 4.447 Å and c = 4.239 Å (Gaodeng Xuexiao Huaxue Xuebao 22, 154, 2001; COD 1532016). The relaxed volume is 0.6% larger. In the measured cell, the relaxed fractional coordinates put every atom within 0.01 Å of its measured place."], "notes_on_the_results": {"notes": ["Relaxed SrB₄O₇: space group Pmn2_1, 24 atoms in the primitive cell, 8.47 Å³ per atom, 3.97 g/cm³", "Neighbours: Sr has 13 O at 2.55 to 3.12 Å [2 more O at 3.24 Å]. B1 and B2 have 4 O at 1.42 to 1.56 Å. O1 has 2 B at 1.46 Å (128° apart) and 3 Sr (1 at 2.65, 1 at 3.09 and 1 at 3.12 Å). O2 and O3 have 2 B at 1.42 to 1.46 Å (122 to 128° apart) and 2 Sr at 2.55 to 2.83 Å. O4 has 3 B (1 at 1.54 and 2 at 1.56 Å) and 1 Sr at 3.05 Å. The shortest Sr–B distance is 3.15 Å.", "Formation energy: −2.574 eV per atom, from fcc Sr (space group Fm-3m), α-rhombohedral B (space group R-3m) and O₂ molecules.", "Magnetism: no moments survive from a start with parallel spins.", "Band gap (revPBE+D3): 7.40 eV, indirect, from a point near k = (0.02, 0.5, 0.42) to Γ. The least direct gap is 7.74 eV, at Γ. Here k is in the reciprocal axes of the conventional cell."]}, "run_times": {"this_calculation": ["revPBE+D3 single point, 2 runs (24 atoms): 14 s (60 k-points, spin-polarised) and 33 s (196 k-points) on 4 vCPUs (AMD EPYC).", "revPBE+D3 relaxation (24 atoms, 60 k-points, 6 steps): 22 s on 4 vCPUs (AMD EPYC).", "revPBE+D3 single point with band energies (24 atoms, 60 k-points, bands at 87 k-points): 8 s on 16 vCPUs (AMD EPYC).", "revPBE+D3 single point with band energies, 2 runs (24 atoms, 60 k-points): 11 s (bands at 10 k-points) and 16 s (bands at 19 k-points) on 4 vCPUs (AMD EPYC).", "s-dftd3, D3 dispersion energies at several volumes (24 atoms): 1 s on 4 vCPUs (AMD EPYC).", "Together these used 8.6 vCPU-minutes."]}}